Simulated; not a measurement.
{"material": "amorphous Sb₂₄Te₃₉Se₃₇", "nominal_atomic_percent": {"Sb": 24.0, "Se": 37.0, "Te": 39.0}, "how_its_cells_were_made": "A learned potential (a NEP) cooled 6 melts of about 100 atoms (starting temperature 1200 K) at 0.7 K/ps, under 0.3 GPa, and another, PET-MAD, annealed them. VASP, in r²SCAN+rVV10 without spin, then relaxed each glass's atoms and volume at 0 K. The melts were cooled under a load, which was chosen to bring six trial glasses near their measured densities. So fast a quench leaves more disorder than a real glass has, and the composition may really crystallise or unmix.", "cell": "Number 5 of 6. One cell's values scatter about the glass's.", "atoms_in_the_cell": {"Sb": 24, "Se": 37, "Te": 39}, "structure": {"method": "A learned potential's quench, last relaxed in r²SCAN+rVV10 by our DFT code.", "cubic_cell_side_angstrom": 14.871, "positions_angstrom": {"Sb": [[2.54, 11.54, 14.35], [10.69, 4.65, 6.22], [8.92, 8.1, 6.44], [5.2, 8.37, 4.47], [8.94, 9.91, 13.06], [3.63, 0.12, 0.19], [1.54, 8.28, 6.01], [1.82, 4.95, 13.19], [4.47, 5.5, 1.78], [7.94, 11.64, 5.31], [14.01, 3.36, 8.24], [8.64, 8.83, 2.45], [9.41, 7.24, 10.34], [0.02, 13.67, 1.76], [11.43, 12.74, 3.11], [14.31, 5.32, 4.47], [3.53, 12.78, 7.6], [9.51, 6.43, 14.45], [5.95, 6.23, 12.39], [12.72, 7.62, 7.83], [11.33, 2.6, 2.46], [8.11, 12.4, 1.09], [1.01, 2.8, 1.76], [1.39, 7.0, 9.99]], "Se": [[3.55, 2.26, 1.61], [0.72, 0.16, 14.59], [0.26, 0.86, 3.46], [9.91, 10.06, 4.59], [0.41, 5.78, 6.85], [12.36, 14.34, 1.3], [5.01, 14.0, 5.92], [8.29, 5.2, 11.9], [2.09, 5.81, 0.77], [6.07, 1.55, 7.7], [10.91, 8.15, 13.0], [4.45, 9.88, 13.94], [10.67, 9.13, 8.44], [12.97, 4.45, 1.51], [11.77, 6.94, 5.42], [7.9, 6.25, 8.3], [7.06, 9.85, 7.03], [1.66, 4.01, 3.99], [7.74, 9.13, 10.83], [4.67, 4.07, 11.41], [6.06, 2.28, 3.95], [12.16, 14.42, 4.98], [9.13, 13.93, 2.92], [2.69, 7.22, 12.24], [7.5, 8.27, 14.51], [12.63, 3.09, 5.56], [3.24, 13.35, 2.25], [3.5, 6.66, 5.46], [4.61, 8.08, 1.95], [5.57, 12.17, 9.04], [0.55, 3.61, 10.63], [6.68, 1.46, 13.15], [12.86, 1.12, 9.12], [6.05, 4.86, 14.66], [7.25, 6.83, 4.44], [10.08, 10.66, 1.03], [10.61, 7.14, 1.97]], "Te": [[8.51, 2.18, 4.56], [2.79, 9.09, 8.78], [7.41, 2.81, 9.5], [0.62, 7.9, 3.19], [13.55, 11.29, 14.68], [1.84, 12.07, 11.6], [9.43, 4.58, 3.31], [9.71, 2.54, 0.1], [13.99, 8.64, 10.73], [12.21, 4.55, 13.89], [14.19, 6.42, 13.32], [14.04, 13.13, 12.55], [2.84, 14.8, 4.39], [11.82, 5.11, 9.13], [10.27, 13.58, 13.3], [14.6, 14.58, 7.76], [1.74, 1.51, 7.18], [9.2, 13.65, 10.76], [8.99, 14.63, 7.4], [13.55, 10.44, 5.82], [0.7, 9.46, 14.52], [13.27, 9.54, 3.15], [14.34, 10.92, 9.11], [3.05, 10.85, 5.24], [4.0, 4.91, 9.07], [5.13, 3.36, 6.12], [4.54, 10.8, 11.08], [9.98, 2.13, 8.6], [5.9, 12.2, 13.13], [6.3, 11.22, 2.98], [11.24, 13.11, 6.97], [0.71, 12.41, 5.26], [6.55, 0.54, 0.64], [3.4, 1.07, 9.45], [1.29, 1.24, 11.21], [6.55, 14.46, 11.34], [11.34, 1.28, 13.17], [12.28, 11.94, 10.64], [5.48, 7.22, 8.83]]}}, "density": {"method": "The volume that VASP's r²SCAN+rVV10 gave after the learned potential's quench.", "known_error": "It was about 4% under the measured density in 32 chalcogenide glasses and films.", "g_per_cm3": 5.46}, "thermal_conductivity": {"method": "Calculated by the harmonic theory of Allen and Feldman, in r²SCAN+rVV10 without spin, by our plane-wave PAW DFT code. That relaxed the cell's atoms again at its volume, to 0.003 eV/Å, and found its force constants by perturbation theory, at 300 eV and Γ. They were interpolated to 4×4×4 wavevectors, with the long-ranged forces of the Born charges. A mode's diffusivity sums its couplings to the others by the heat flux, and we gave that sum's delta function a Gaussian's standard deviation of 0.29 meV, which is four spacings of the lower half of the modes. The modes have Bose–Einstein statistics, and the structure is frozen at every temperature. Anharmonicity, the long free paths of sound waves, any electrons' heat and a film's interfaces are left out.", "known_error": "It usually reads low, and it failed its check on changes. For about 35 chalcogenide glasses and films at room temperature, it gave a median of about 0.75 of the measured value, and 0.6 to 1.15 for eight in ten. Most bulk selenides read about 0.7, as did Ge₂Sb₂Te₅, the best-measured film, while one laboratory's films and two Te-rich glasses mostly read high. It followed the changes among bulk Ge–Ga–Se glasses, but among like tellurides it did worse than assuming none. Other temperatures are unchecked, and many such glasses soften or crystallise below 600 K.", "at_300_k_w_per_m_k": 0.157, "along_x_y_and_z_at_300_k_w_per_m_k": [0.161, 0.139, 0.172], "by_temperature_w_per_m_k": {"100 K": 0.146, "150 K": 0.153, "200 K": 0.155, "250 K": 0.157, "300 K": 0.157, "400 K": 0.158, "500 K": 0.159, "600 K": 0.159}}, "dielectric_response": {"method": "Perturbation theory in r²SCAN+rVV10 by our DFT code, on one shifted k-point, with the ions' part from the harmonic modes at Γ. One soft mode can dominate that part in a cell.", "known_error": "These weren't checked against measurements, and defect levels in a quenched cell's gap can inflate them. In 99 chalcogenide cells the electronic constant was a median 6% above that of a method in VASP, and the static one 9%. In this cell, the program warned that the k-points may be too few for this response.", "electronic_dielectric_constant": 14.9, "static_dielectric_constant": 36.3, "mean_born_charges_e": {"Sb": 3.55, "Se": -2.2, "Te": -0.1}}, "run_times": ["r²SCAN+rVV10 relaxation, perturbation theory with a field and Allen–Feldman sums in our DFT code (100 atoms): 2,942 s on 16 vCPUs (AMD EPYC)."]}